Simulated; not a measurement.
{"series": "Capture at the (+3/+2) level of defects on a site of O in rock-salt MgO", "what_changes": "the atom that is put in", "about": "These values are gathered from the members' own records, and the series may have further members that aren't given here. A pair of members is compared in the methods that have both. The methods disagree on it if two put it in opposite orders, each by more than any stated margin, and it's otherwise too close to tell if one is within that margin. Signs are counted likewise. A percentage is null where the mean size is within the margin. Agreement between methods doesn't show that they're right.", "quantities": [{"quantity": "the level above the valence band, in eV", "methods_and_checks": ["DFT, in supercells of 120 to 224 sites, with the screened hybrid HSE06, r²SCAN with 1/ε∞ of exact exchange (DD-r²SCAN), the middle-range hybrid HISS and plain r²SCAN. Each has its own band edges and its own curves, along the line between the two charges' minima. A small v is a vacancy. HSE06's levels passed their lab check, missing 55 measured ones, mostly in Si, Ge and GaN, by 0.13 eV on average (10% of the gap), while HISS's and r²SCAN's failed it. HSE06's differences within a host missed by 0.14 eV, nearly their own mean size, its only three in oxides were about 0.4 eV too shallow, and no gate oxide or silicon nitride was checked."], "members": [{"member": "N_O", "note": "+2 is never the stable charge. Its own record has further notes. In N_O(+3), N has left its site. It's outside the gap in r²SCAN.", "HSE06": 0.45, "DD-r²SCAN": 1.28, "HISS": 0.95, "r²SCAN": -0.57}, {"member": "P_O", "note": "+2 is never the stable charge. Its own record has further notes. In P_O(+3), P has left its site.", "HSE06": 2.48, "DD-r²SCAN": 3.59, "HISS": 3.18, "r²SCAN": 1.45}], "agreement": {"margin": 0.03, "all methods": {"on_each_member's_sign": {"agree": 1, "disagree": 1}, "on_each_pair's_order": {"agree": 1, "disagree": 0}}, "DD-r²SCAN against HSE06": {"on_each_member's_sign": {"agree": 2, "disagree": 0}, "on_each_pair's_order": {"agree": 1, "disagree": 0}, "mean_difference": 0.97, "mean_absolute_difference_as_percent_of_the_mean_size": 66.2, "mean_absolute_difference_in_changes_between_members_as_percent_of_their_mean_size": 13.8}, "HISS against HSE06": {"on_each_member's_sign": {"agree": 2, "disagree": 0}, "on_each_pair's_order": {"agree": 1, "disagree": 0}, "mean_difference": 0.6, "mean_absolute_difference_as_percent_of_the_mean_size": 41.0, "mean_absolute_difference_in_changes_between_members_as_percent_of_their_mean_size": 9.9}, "r²SCAN against HSE06": {"on_each_member's_sign": {"agree": 1, "disagree": 1}, "on_each_pair's_order": {"agree": 1, "disagree": 0}, "mean_difference": -1.02, "mean_absolute_difference_as_percent_of_the_mean_size": 70.0}}}, {"quantity": "the mean of the two charges' relaxation energies, in eV", "methods_and_checks": ["DFT, in supercells of 120 to 224 sites, with the screened hybrid HSE06, r²SCAN with 1/ε∞ of exact exchange (DD-r²SCAN), the middle-range hybrid HISS and plain r²SCAN. Each has its own band edges and its own curves, along the line between the two charges' minima. A small v is a vacancy. These missed their lab check: 20 in HSE06, mostly in GaN, were too large by 0.17 eV on average (53% of their mean), as an offset and not a factor, though changes within a host were good to 28%."], "members": [{"member": "N_O", "note": "+2 is never the stable charge. Its own record has further notes. In N_O(+3), N has left its site. In r²SCAN the relaxation energy of N_O(+3) is from a calculated point that the curves leave out, where the carrier has partly spread.", "HSE06": 3.3, "DD-r²SCAN": 3.73, "HISS": 3.76}, {"member": "P_O", "note": "+2 is never the stable charge. Its own record has further notes. In P_O(+3), P has left its site.", "HSE06": 2.92, "DD-r²SCAN": 3.22, "HISS": 3.24, "r²SCAN": 2.73}]}, {"quantity": "the classical barrier to capturing an electron, in eV, where the level is in the gap and the curves give one under 2.5", "methods_and_checks": ["DFT, in supercells of 120 to 224 sites, with the screened hybrid HSE06, r²SCAN with 1/ε∞ of exact exchange (DD-r²SCAN), the middle-range hybrid HISS and plain r²SCAN. Each has its own band edges and its own curves, along the line between the two charges' minima. A small v is a vacancy. These missed their lab check: half of 16 in HSE06 were 0.12 to 2.3 eV where the measured activation energy is under 0.09, so a high one doesn't show that the real capture is slow."], "members": [{"member": "N_O", "note": "+2 is never the stable charge. Its own record has further notes. In N_O(+3), N has left its site. HSE06's is not found, as the level stops moving. DD-r²SCAN's and HISS's rest on an extended curve."}, {"member": "P_O", "note": "+2 is never the stable charge. Its own record has further notes. In P_O(+3), P has left its site. HSE06's, DD-r²SCAN's, HISS's and r²SCAN's rest on an extended curve."}]}, {"quantity": "the classical barrier to capturing a hole, in eV, where the level is in the gap and the curves give one under 2.5", "methods_and_checks": ["DFT, in supercells of 120 to 224 sites, with the screened hybrid HSE06, r²SCAN with 1/ε∞ of exact exchange (DD-r²SCAN), the middle-range hybrid HISS and plain r²SCAN. Each has its own band edges and its own curves, along the line between the two charges' minima. A small v is a vacancy. These missed their lab check: half of 16 in HSE06 were 0.12 to 2.3 eV where the measured activation energy is under 0.09, so a high one doesn't show that the real capture is slow."], "members": [{"member": "N_O", "note": "+2 is never the stable charge. Its own record has further notes. In N_O(+3), N has left its site."}, {"member": "P_O", "note": "+2 is never the stable charge. Its own record has further notes. In P_O(+3), P has left its site.", "HSE06": 0.1, "DD-r²SCAN": 0.02, "HISS": 0.02, "r²SCAN": 0.45}]}]}